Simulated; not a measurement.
{"formula": "CaMg2MnS4", "space_group": "I4/mmm", "property": "electronic permittivity and Born charges", "method": {"name": "HSE06 perturbation theory, with the ions held, on the structure from r²SCAN, in its magnetic order and averaged over that order's domains", "program": "dft", "known_error": "In our tests of HSE06 on 15 magnetic insulators, beside four in which it gave no value or didn't finish, the electronic permittivity was typically 6% from the measured one, and no crystal's mean error was much over 10%, except in two compounds of Eu, whose values were 20 and 51% too high."}, "notes": ["The indices and the reflectance, at normal incidence, hold well below the gap and above the vibrations, and the polarisability is by Clausius and Mossotti's relation. A single permittivity is a mean over directions, and the single index and the reflectance follow from the mean electronic permittivity. The principal indices are listed lowest first, and the birefringence is their spread.", "Tensors have x along a and y in the plane of a and b, and a Born tensor is that of the atom at its site's listed position, with a row for each direction of the field. An element's sites are numbered in the structure's order.", "The structure's stability wasn't tested in HSE06.", "The remaining notes are on the crystal's structure and ground state.", "r²SCAN can choose the wrong magnetic order, or give one to a crystal that really has none."], "caution": "Some of these results are doubtful; see the notes after them.", "structure": {"cell": {"a": 5.374, "c": 10.542}, "sites": [["Ca", "2a", 0, 0, 0], ["Mg", "4d", 0, 0.5, 0.25], ["Mn", "2b", 0, 0, 0.5], ["S", "4c", 0, 0.5, 0], ["S", "4e", 0, 0, 0.2623]], "relaxed_in": "r²SCAN", "starting_structure": "a calculated one from the Alexandria database"}, "values": {"electronic_permittivity": 5.32, "refractive_index": 2.31, "principal_refractive_indices": [2.292, 2.314, 2.314], "birefringence": 0.022, "reflectance_below_the_gap": 0.156, "electronic_polarisability_Å3_per_formula_unit": 21.5, "electronic_permittivity_tensor": [[5.36, 0, 0], [0, 5.36, 0], [0, 0, 5.25]], "born_charges_e": [{"site": "Ca", "mean": 2.31, "tensor": [[2.3, 0, 0], [0, 2.3, 0], [0, 0, 2.34]]}, {"site": "Mg", "mean": 2.41, "tensor": [[2.4, 0, 0], [0, 2.4, 0], [0, 0, 2.43]]}, {"site": "Mn", "mean": 2.53, "tensor": [[2.57, 0, 0], [0, 2.57, 0], [0, 0, 2.44]]}, {"site": "S1", "mean": -2.43, "tensor": [[-2.64, 0, 0], [0, -2.23, 0], [0, 0, -2.41]]}, {"site": "S2", "mean": -2.4, "tensor": [[-2.4, 0, 0], [0, -2.4, 0], [0, 0, -2.41]]}]}, "ground_state": {"method": "r²SCAN", "program": "dft", "energy_above_hull_meV_per_atom": 61, "magnetic_order": "antiferromagnetic"}, "notes_on_the_results": {"notes": ["Those differ slightly, which adds to the error of any difference between the runs, and can by itself fail a check.", "The field's k-mesh was a little too coarse. So HSE06's response is corrected by half of the change that PBEsol+U shows from that mesh to a converged one, since HSE06's electronic permittivity changed by about that share in our tests. Uncorrected, the mean electronic permittivity is 5.22.", "The remaining notes are on the crystal's structure and ground state.", "Without a U, the gap in r²SCAN of a compound with moments on an open d shell can be several times too narrow."]}, "run_times": {"this_property": ["HSE06 single point (16 atoms, 16 k-points, spin-polarised): 22 s on 16 vCPUs (Intel Xeon).", "HSE06 DFPT permittivity and Born charges with their ground state (16 atoms, 16 k-points, spin-polarised): 11 min on 32 vCPUs (Intel Xeon).", "PBEsol+U single point, 2 runs (16 atoms, spin-polarised): 13 s (36 k-points) and 14 s (128 k-points) on 4 vCPUs (Intel Xeon).", "PBEsol+U single point with band energies, 4 runs (16 atoms, 128 k-points, spin-polarised): from 7 s (bands at 15 k-points) to 17 s (bands at 39 k-points) on 16 vCPUs, summing to 54 s.", "PBEsol+U DFPT permittivity and Born charges with their ground state (16 atoms, 16 k-points, spin-polarised): 41 s on 16 vCPUs (Intel Xeon).", "PBEsol+U DFPT permittivity and Born charges with their ground state (16 atoms, 60 k-points, further k-points of its own for the field's response, spin-polarised): 31 s on 16 vCPUs (Intel Xeon).", "Together these used 6.6 vCPU-hours."]}}